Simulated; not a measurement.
{"formula": "Ba3SrGe2O8", "space_group": "P-3m1", "property": "elastic stiffness", "method": {"name": "r²SCAN, from the stresses under strains of about 1% with the atoms relaxed, at 0 K", "program": "dft", "known_error": "In our tests of r²SCAN on semiconductors and insulators without moments, the bulk modulus was typically 6% from the measured one (167 crystals), and the shear modulus 4%, mostly too high (57)."}, "notes": ["The constants are the independent ones, in Voigt's notation, with x along a and y in the plane of a and b.", "The first three moduli are a polycrystal's, as Hill's means of Reuss's and Voigt's bounds, and they give the sound speeds and the Debye temperature. The hydrostatic bulk modulus is a single crystal's, in the limit of zero pressure. The minimum conductivity is Cahill's estimate of what vibrations alone would carry in the same solid fully disordered, at high temperature, and isn't the crystal's.", "An elastically stable crystal can still have unstable vibrations.", "The remaining notes are on the crystal's structure and ground state.", "The gap in r²SCAN is typically 20 to 30% too narrow, by our tests."], "caution": "Some of these results are doubtful; see the notes after them.", "values": {"bulk_modulus_GPa": 74.4, "shear_modulus_GPa": 28.2, "young_modulus_GPa": 75.1, "poisson_ratio": 0.33, "elastically_stable": true, "elastic_constants_GPa": {"C11": 113, "C12": 52.8, "C13": 48.6, "C33": 146, "C44": 34.1, "C14": -20.2}, "density_g_per_cm3": 5.41, "hydrostatic_bulk_modulus_GPa": 74.1, "bulk_modulus_bounds_GPa": [74.1, 74.8], "shear_modulus_bounds_GPa": [21.8, 34.6], "universal_anisotropy_index": 2.9, "bulk_over_shear_modulus": 2.64, "young_moduli_along_x_y_z_GPa": [57.6, 57.6, 118], "linear_compressibilities_along_x_y_z_per_TPa": [4.99, 4.99, 3.52], "longitudinal_sound_speed_km_per_s": 4.55, "transverse_sound_speed_km_per_s": 2.28, "mean_sound_speed_km_per_s": 2.56, "debye_temperature_K": 297, "minimum_lattice_thermal_conductivity_W_per_m_K": 0.77}, "structure": {"cell": {"a": 5.999, "c": 7.609}, "sites": [["Ba", "1a", 0, 0, 0], ["Ba", "2d", "1/3", "2/3", 0.3351], ["Sr", "1b", 0, 0, 0.5], ["Ge", "2d", "1/3", "2/3", 0.794], ["O", "2d", "1/3", "2/3", 0.0207], ["O", "6i", 0.1771, 0.8229, 0.7026]], "relaxed_in": "r²SCAN", "starting_structure": "a calculated one from the Alexandria database"}, "ground_state": {"method": "r²SCAN", "program": "dft", "energy_above_hull_meV_per_atom": 36, "magnetic_order": "none"}, "notes_on_the_results": {"notes": ["The crystal is so anisotropic that its polycrystal's shear modulus, and what follows from that, is only a rough guide."]}, "run_times": {"this_property": ["r²SCAN relaxation in a fixed cell for the elastic constants, 5 runs (14 atoms, 100 k-points): from 10 s (2 steps) to 19 s (6 steps) on 16 vCPUs (AMD EPYC), summing to 82 s."]}}